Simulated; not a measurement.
{"formula": "Ta2NbTe6", "space_group": "C2/m", "property": "Bader charges", "method": {"name": "r²SCAN+rVV10, with Bader's analysis of the density", "program": "our DFT code", "known_error": "In our tests on over 100 crystals, our DFT code's and VASP's mean charges of an element differed by 0.01 e in the median, and by about 0.3 e at most, in perchlorates, where our DFT code's match a calculation with all the electrons."}, "notes": ["Sites are numbered by element in the order of the structure's list, and are given only where an element's atoms differ by 0.05 e or more.", "A Bader charge is not an oxidation state: in a salt it's usually smaller, and in an alloy it also counts how the atoms share the space.", "Our own script averages the atoms' charges, and gives any maximum of the density on a bond between two like atoms of a non-metal or metalloid to those atoms.", "Electrons between the atoms, as in an electride, count as an atom's unless the density has a maximum there.", "The values leave out spin–orbit coupling."], "structure": {"cell": {"a": 17.715, "b": 3.645, "c": 8.175, "beta": 110.88}, "sites": [["Ta", "4i", 0.3555, 0, 0.7165], ["Nb", "2a", 0, 0, 0], ["Te", "4i", 0.1689, 0, 0.0569], ["Te", "4i", 0.1785, 0, 0.5649], ["Te", "4i", 0.4903, 0, 0.2594]], "relaxed_in": "r²SCAN+rVV10", "starting_structure": "a calculated one from the Alexandria database"}, "values": {"mean_charges_e": {"Ta": 1.28, "Nb": 1.05, "Te": -0.6}, "charges_of_unlike_sites_e": {"Te1": -0.62, "Te2": -0.57, "Te3": -0.62}, "mean_basin_volumes_Å3": {"Ta": 15.6, "Nb": 15.9, "Te": 33.3}}, "ground_state": {"method": "r²SCAN+rVV10", "program": "our DFT code", "energy_above_hull_meV_per_atom": 7, "magnetic_order": "none"}, "run_times": {"this_property": ["Our DFT code, r²SCAN+rVV10 single point with Bader charges (9 atoms, 405 k-points): 21 s on 16 vCPUs (AMD EPYC)."]}}